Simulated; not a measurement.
{"formula": "Co2CrTi3(PO4)6", "space_group": "R3", "property": "a calculation that gave no result", "of": {"calculation": "a slab", "settings": {"faces": 3, "most_electrons": 3000, "hybrid_electrons": 1200, "states": true, "thickness": 12, "hybrid": true}, "face": "(2 -1 -1 6)"}, "method": {"name": "a slab, for the crystal as relaxed in r²SCAN+U (U = 2.3 eV on Co, 1 eV on Cr and 1.4 eV on Ti)", "program": "dft"}, "notes": ["The remaining notes are on the crystal's structure and ground state.", "In our tests on oxides, the gap in r²SCAN with a U missed measured ones by 0.5 eV on average, and was about as often too wide as too narrow.", "r²SCAN+U can choose the wrong magnetic order, or give one to a crystal that really has none."], "caution": "Some of these results are doubtful; see the notes after them.", "structure": {"cell": {"a": 8.566, "c": 20.526}, "sites": [["Co", "3a", 0, 0, -0.0006], ["Co", "3a", 0, 0, 0.4983], ["Cr", "3a", 0, 0, 0.6389], ["Ti", "3a", 0, 0, 0.1448], ["Ti", "3a", 0, 0, 0.3572], ["Ti", "3a", 0, 0, 0.8538], ["P", "9b", 0.0038, 0.2938, 0.7473], ["P", "9b", 0.0009, 0.703, 0.2504], ["O", "9b", 0.017, 0.1956, 0.8082], ["O", "9b", 0.004, 0.1975, 0.6862], ["O", "9b", 0.0032, 0.7994, 0.312], ["O", "9b", 0.0231, 0.1912, 0.4247], ["O", "9b", 0.0117, 0.8334, 0.9215], ["O", "9b", 0.1477, 0.6754, 0.8569], ["O", "9b", 0.1698, 0.4869, 0.7431], ["O", "9b", 0.1694, 0.6854, 0.24]], "relaxed_in": "r²SCAN+U (U = 2.3 eV on Co, 1 eV on Cr and 1.4 eV on Ti)", "starting_structure": "a calculated one from the Materials Project"}, "ground_state": {"method": "r²SCAN+U", "program": "dft", "energy_above_hull_meV_per_atom": 11, "magnetic_order": "ferromagnetic", "kind_of_order_is_decided_in_this_method": false}, "notes_on_the_results": {"notes": ["Those differ slightly, which adds to the error of any difference between the runs, and can by itself fail a check.", "The slab of (2 -1 -1 6) gave no values. A run needed more time or memory than it was given.", "The remaining notes are on the crystal's structure and ground state.", "The lowest calculated mixture of competing phases rests on the fitted energy of Co, with which that metal's compounds are usually off by 0.1 eV for each of its atoms, and seldom by over 0.3. Alloys and other metal-rich compounds of Co are left out in r²SCAN+U, and one of them might lower the mixture.", "The magnetic order is undecided, since the lowest states are too close to rank with confidence."]}, "run_times": {"this_calculation": ["The learned potential PET-OMat, first guess at the structure, which DFT may not use (36 atoms): 21 s on 4 vCPUs (AMD EPYC).", "The learned potential PET-OMat, screening and relaxations of candidate slabs, 7 runs: from 6 s (at most 96 atoms) to 16 min (at most 200 atoms, 12 faces) on 16 vCPUs, summing to 34 min.", "r²SCAN+U single point, with its SCF unconverged, 5 runs (spin-polarised, cell with vacuum): from 45 min (108 atoms, 16 k-points) to 2.3 h (216 atoms, 6 k-points) on 32 vCPUs (Intel Xeon), summing to 8.3 h.", "r²SCAN+U single point, out of memory, 5 runs (spin-polarised, cell with vacuum): from 14 s (216 atoms, 6 k-points) to 96 s (180 atoms, 35 k-points) on 32 vCPUs, summing to 4.3 min.", "r²SCAN+U single point, 3 runs (spin-polarised, cell with vacuum): from 1.9 h (180 atoms, 12 k-points) to 4.7 h (108 atoms, 16 k-points) on 32 vCPUs (Intel Xeon), summing to 8.8 h.", "r²SCAN+U single point, 5 runs (spin-polarised): from 2.8 min (36 atoms, 96 k-points) to 26 min (108 atoms, 49 k-points, cell with vacuum) on 16 vCPUs, summing to 51 min.", "r²SCAN+U single point with band energies, 2 runs (36 atoms, bands at 1 k-point, spin-polarised): 35 s (3×3×3 k-mesh) and 80 s (60 k-points) on 16 vCPUs (Intel Xeon).", "HSE06 single point with band energies (36 atoms, 3×3×3 k-mesh, bands at 1 k-point, spin-polarised): 37 min on 32 vCPUs (Intel Xeon).", "PBEsol+U single point, 2 runs (36 atoms, 8 k-points, spin-polarised): 33 to 62 s each on 4 vCPUs (AMD EPYC).", "PBEsol+U search for the lowest filling of the orbitals (36 atoms, 8 k-points, spin-polarised, light settings): 11 min on 4 vCPUs (AMD EPYC).", "HSE06 single point with band energies (36 atoms, 3×3×3 k-mesh, bands at 1 k-point, spin-polarised): 1.7 min on 32 vCPUs (Intel Xeon).", "Together these used 596 vCPU-hours."]}}